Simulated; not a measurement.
{"formula": "WOF4", "space_group": "P-1", "property": "the cohesive energy", "method": {"name": "diffusion Monte Carlo on cohesion, starting from the crystal as relaxed in r²SCAN+rVV10", "program": "QMCPACK 4.4.0; Quantum ESPRESSO 7.5", "as_run": ["QMCPACK calculated the energy by diffusion Monte Carlo, with the nodes of LDA's orbitals, for the structure that r²SCAN+rVV10 relaxed, and moved no atom."], "by_quantity": ["cohesive energy: diffusion Monte Carlo"], "in_general": "Fixed-node diffusion Monte Carlo on LDA's orbitals with ccECP pseudopotentials, extrapolated from two supercells and two time steps, without vibrations or spin–orbit coupling. In our tests this set-up missed twelve simple crystals' measurements without zero-point energy (Goldzak et al., 2022) by 0.05 eV per atom on average and 0.12 at most. r²SCAN's average was 0.06. This set-up missed some compounds of Ti or later groups' metals by up to 0.8. Quantum ESPRESSO gives the crystal's orbitals and size corrections, and QMCPACK its energy. The free atoms are QMCPACK's on PySCF's orbitals, or PySCF's alone for H, Li, Be, Na and Mg. Our own scripts extrapolate the energies.", "caveats": ["In our tests, compounds of Nb, Mo, Rh, Pd, W and Pt were bound too weakly, by up to 1.5 eV for each such atom, so the cohesive energy of WOF₄ may be up to 0.25 eV per atom too low, beyond its error.", "Spin–orbit coupling, which is left out, lowers the free atoms by about 0.06 eV per atom, by measured or calculated levels, so the cohesive energy of WOF₄ is too high by up to about that much, here and in a functional alike.", "The error is that of the walks' statistics and of the extrapolation from two supercells to an endless crystal, with an allowance for the fixed nodes and the pseudopotentials. That allowance, 0.06 eV per atom, mostly cancels between two forms of one formula. But a run scatters by about 0.02, or about its statistical error where that is larger, and such scatter doesn't cancel.", "The real crystal has rings of four W joined through F, with O and F mixed on outer sites. This is an ordered model of it, in P-1."]}, "notes": ["QMCPACK calculated the energy by diffusion Monte Carlo, with the nodes of LDA's orbitals, for the structure that r²SCAN+rVV10 relaxed, and moved no atom.", "The error is that of the walks' statistics and of the extrapolation from two supercells to an endless crystal, with an allowance for the fixed nodes and the pseudopotentials. That allowance, 0.06 eV per atom, mostly cancels between two forms of one formula. But a run scatters by about 0.02, or about its statistical error where that is larger, and such scatter doesn't cancel. The statistical error is a chosen aim, which longer walks would lower."], "values": {"cohesive_energy_by_diffusion_Monte_Carlo_in_eV_per_atom": 5.06, "correction_by_diffusion_Monte_Carlo_to_the_cohesive_energy_in_eV_per_atom": null}, "structure": {"cell": {"a": 4.915, "b": 8.484, "c": 8.504, "alpha": 112.67, "beta": 94.3, "gamma": 94.47}, "sites": [["W", "2i", 0.0206, 0.1965, 0.2748], ["W", "2i", 0.2715, 0.72, 0.2447], ["O", "2i", 0.1347, 0.1704, 0.0871], ["O", "2i", 0.3781, 0.5303, 0.2196], ["F", "2i", 0.0921, 0.3473, 0.8488], ["F", "2i", 0.116, 0.5957, 0.6694], ["F", "2i", 0.1287, 0.7762, 0.4632], ["F", "2i", 0.1156, 0.9858, 0.2907], ["F", "2i", 0.3313, 0.303, 0.4267], ["F", "2i", 0.3322, 0.9144, 0.7938], ["F", "2i", 0.3569, 0.7406, 0.0469], ["F", "2i", 0.4251, 0.1291, 0.6322]], "relaxed_in": "r²SCAN+rVV10", "starting_structure": "a guess, made by exchanging O and F in an entry of the Crystallography Open Database"}, "notes_on_the_results": {"notes": ["Cohesive energy by diffusion Monte Carlo: 5.06 ± 0.10 eV per atom, from free atoms with the same pseudopotentials, without zero-point motion.", "r²SCAN+rVV10 itself gives 5.25 eV per atom. The difference, −0.19, doesn't count as a correction, since this set-up may have a larger error for such a compound.", "The walks were in supercells of 24 and 72 atoms at a time step of 0.025 Ha⁻¹, and in the smaller at 0.05 too. Their cohesive energies were first corrected in LDA, by +0.000 and +0.001 eV per atom for their k-points, and by −0.292 and −0.097 for their size, after Kwee, Zhang and Krakauer (2008). The extrapolation to an endless crystal then changes the larger's by +0.055, and that to no time step by −0.107. The walks' statistics alone give an error of 0.057. In our tests, compounds of Nb, Mo, Rh, Pd, W and Pt were bound too weakly, by up to 1.5 eV for each such atom, so the cohesive energy of WOF₄ may be up to 0.25 eV per atom too low, beyond its error. Spin–orbit coupling, which is left out, lowers the free atoms by about 0.06 eV per atom, by measured or calculated levels, so the cohesive energy of WOF₄ is too high by up to about that much, here and in a functional alike."], "on_the_method": {"uncertainty_of_the_calculation": {"cohesive energy": "0.1 eV per atom"}}}, "run_times": {"this_calculation": ["Quantum ESPRESSO, LDA ground states without and with the KZK finite-size correction (24 atoms, 4×4×4 k-mesh, 480 Ry cutoff): 72 min on 32 vCPUs (AMD EPYC)."]}}